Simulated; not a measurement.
{"formula": "NiRh2Ir9", "space_group": "P4/mmm", "property": "Bader charges", "method": {"name": "r²SCAN, with Bader's analysis of the density", "program": "our DFT code", "known_error": "In our tests on over 100 crystals, our DFT code's and VASP's mean charges of an element differed by 0.01 e in the median, and by about 0.3 e at most, in perchlorates, where our DFT code's match a calculation with all the electrons."}, "notes": ["Sites are numbered by element in the order of the structure's list, and are given only where an element's atoms differ by 0.05 e or more.", "A Bader charge is not an oxidation state: in a salt it's usually smaller, and in an alloy it also counts how the atoms share the space.", "Our own script averages the atoms' charges, and gives any maximum of the density on a bond between two like atoms of a non-metal or metalloid to those atoms.", "Electrons between the atoms, as in an electride, count as an atom's unless the density has a maximum there.", "The values leave out spin–orbit coupling.", "The remaining notes are on the crystal's structure and ground state.", "r²SCAN can give a metal moments that are too large, or that the real one lacks, and can choose the wrong order."], "caution": "The crystal's structure or ground state is in some doubt; see the notes after the results.", "structure": {"cell": {"a": 3.821, "c": 11.417}, "sites": [["Ni", "1a", 0, 0, 0], ["Rh", "2g", 0, 0, 0.331], ["Ir", "1c", 0.5, 0.5, 0], ["Ir", "2e", 0, 0.5, 0.5], ["Ir", "2h", 0.5, 0.5, 0.3326], ["Ir", "4i", 0, 0.5, 0.1639]], "relaxed_in": "r²SCAN", "starting_structure": "a calculated one from the Alexandria database"}, "values": {"mean_charges_e": {"Ni": 0.42, "Rh": 0.17, "Ir": -0.09}, "charges_of_unlike_sites_e": {"Ir1": -0.12, "Ir2": -0.05, "Ir3": -0.06, "Ir4": -0.1}, "mean_basin_volumes_Å3": {"Ni": 9.5, "Rh": 12.6, "Ir": 14.7}}, "ground_state": {"method": "r²SCAN", "program": "our DFT code", "energy_above_hull_meV_per_atom": 40, "magnetic_order": "ferromagnetic", "kind_of_order_is_decided_in_this_method": false}, "notes_on_the_results": {"notes": ["The remaining notes are on the crystal's structure and ground state.", "The magnetic order is undecided, since the lowest states are too close to rank with confidence."]}, "run_times": {"this_property": ["Our DFT code, r²SCAN single point with Bader charges (12 atoms, 648 k-points, spin-polarised): 51 s on 16 vCPUs (Intel Xeon)."]}}